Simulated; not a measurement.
{"formula": "RbBe2InF8", "space_group": "C2/m", "property": "spin–orbit splittings at the band edges", "method": {"name": "r²SCAN with spin–orbit coupling", "program": "dft", "known_error": "In our tests on 11 semiconductors with no atom heavier than tellurium, r²SCAN's split-off energies were typically 5% under the measured ones (in Carrier and Wei, arXiv:cond-mat/0403409), while its gaps are usually too narrow, and its spin splittings have had only one test against measurement (Sakano et al., arXiv:1205.3005)."}, "notes": ["The bands, and so the gap, were made self-consistent with spin–orbit coupling, with no atom moved.", "The crystal has an inversion, which with time reversal keeps every level twofold, so no band's spins are split.", "Coordinates of k are in the reciprocal axes of the conventional cell.", "The remaining notes are on the crystal's structure and ground state.", "The gap of a halide in r²SCAN is typically 25 to 35% too narrow, by our tests."], "values": {"r²SCAN_gap_without_the_coupling_eV": 6.01, "r²SCAN_gap_with_the_coupling_eV": 6.0, "valence_top_at": "zone-boundary point k = (0, 0, 0.5)", "conduction_bottom_at": "Γ", "valence_spin_splitting_meV": 0, "valence_spin_splitting_coefficient_α_eV_Å": 0, "conduction_spin_splitting_meV": 0, "conduction_spin_splitting_coefficient_α_eV_Å": 0}, "structure": {"cell": {"a": 8.226, "b": 5.376, "c": 8.251, "beta": 95.32}, "sites": [["Rb", "2a", 0, 0, 0], ["Be", "4i", 0.3781, 0, 0.7068], ["In", "2c", 0, 0, 0.5], ["F", "4i", 0.2502, 0, 0.5525], ["F", "4i", 0.3123, 0, 0.8675], ["F", "8j", 0.0127, 0.263, 0.3165]], "relaxed_in": "r²SCAN", "starting_structure": "a calculated one from the Alexandria database"}, "ground_state": {"method": "r²SCAN", "program": "dft", "energy_above_hull_meV_per_atom": 19, "magnetic_order": "none"}, "notes_on_the_results": {"notes": ["Without the coupling, neither edge is a threefold level that lies clear of the other bands, so no split-off energy is given."]}, "run_times": {"this_property": ["r²SCAN+SOC single point with band energies (12 atoms, 48 k-points, with a search for the band edges over many further k-points): 9 s on 16 vCPUs (Intel Xeon)."]}}